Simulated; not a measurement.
{"formula": "Cs3K3HgCl8", "space_group": "R-3m", "property": "spin–orbit splittings at the band edges", "method": {"name": "r²SCAN with spin–orbit coupling", "program": "dft", "known_error": "In our tests on 11 semiconductors with no atom heavier than tellurium, r²SCAN's split-off energies were typically 5% under the measured ones (in Carrier and Wei, arXiv:cond-mat/0403409), while its gaps are usually too narrow, and its spin splittings have had only one test against measurement (Sakano et al., arXiv:1205.3005)."}, "notes": ["The bands, and so the gap, were made self-consistent with spin–orbit coupling, with no atom moved.", "The crystal has an inversion, which with time reversal keeps every level twofold, so no band's spins are split.", "Coordinates of k are in the reciprocal axes of the conventional cell.", "The remaining notes are on the crystal's structure and ground state.", "The gap of a halide in r²SCAN+rVV10 is typically 25 to 35% too narrow, by our tests."], "values": {"r²SCAN_gap_without_the_coupling_eV": 3.32, "r²SCAN_gap_with_the_coupling_eV": 3.28, "valence_top_at": "zone-boundary point k = (0, 0, 1.5)", "conduction_bottom_at": "Γ", "valence_spin_splitting_meV": 0, "valence_spin_splitting_coefficient_α_eV_Å": 0, "conduction_spin_splitting_meV": 0, "conduction_spin_splitting_coefficient_α_eV_Å": 0}, "structure": {"cell": {"a": 8.918, "c": 23.65}, "sites": [["Cs", "9d", 0.5, 0, 0.5], ["K", "9e", 0.5, 0, 0], ["Hg", "3a", 0, 0, 0], ["Cl", "6c", 0, 0, 0.2604], ["Cl", "18h", 0.146, 0.854, 0.0645]], "relaxed_in": "r²SCAN+rVV10", "starting_structure": "a calculated one from the Alexandria database"}, "ground_state": {"method": "r²SCAN+rVV10", "program": "dft", "energy_above_hull_meV_per_atom": 50, "magnetic_order": "none"}, "notes_on_the_results": {"notes": ["Without the coupling, neither edge is a threefold level that lies clear of the other bands, so no split-off energy is given."]}, "run_times": {"this_property": ["r²SCAN single point, 2 runs (15 atoms): 8 s (16 k-points) and 21 s (108 k-points) on 4 vCPUs (Intel Xeon).", "r²SCAN single point with band energies (15 atoms, 16 k-points, bands at 28 k-points): 14 s on 16 vCPUs (Intel Xeon).", "r²SCAN single point with band energies (15 atoms, 16 k-points, bands at 23 k-points): 20 s on 4 vCPUs (Intel Xeon).", "r²SCAN+SOC single point with band energies (15 atoms, 16 k-points, with a search for the band edges over many further k-points): 7 s on 16 vCPUs (AMD EPYC).", "Together these used 8.9 vCPU-minutes."]}}